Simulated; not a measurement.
{"formula": "Lu2O3", "space_group": "Ia-3", "property": "the elastic constants, and the bulk, shear and Young's moduli, in a hybrid", "method": {"name": "small strains in a hybrid, starting from the crystal as relaxed in PBE0", "program": "dft", "run_in": "PBE0", "as_run": ["The DFT code strained the relaxed crystal in PBE0. Its stresses are corrected for a coarse k-mesh by runs of r²SCAN."], "in_general": "The crystal is strained slightly along each independent direction, in the hybrid that relaxed it and its own magnetic order. Each cell's atoms are relaxed on a coarse k-mesh, and r²SCAN's change of stress on a fine one corrects for that, except in a magnetic or correlated insulator, or where a strain nearly closes r²SCAN's gap. The moduli are Hill's means at 0 K. The DFT code relaxes the crystal and each strained cell's atoms, and gives the stresses. Our own scripts combine them and fit the constants."}, "notes": ["The DFT code strained the relaxed crystal in PBE0. Its stresses are corrected for a coarse k-mesh by runs of r²SCAN."], "structure": {"cell": {"a": 10.393}, "sites": [["Lu", "8a", 0, 0, 0], ["Lu", "24d", 0.2833, 0, 0.25], ["O", "48e", 0.0976, 0.1414, 0.6301]], "relaxed_in": "PBE0", "starting_structure": "a published one from the Crystallography Open Database, whose coordinates are uncertain"}, "values": {"bulk_modulus_in_GPa": 160, "shear_modulus_in_GPa": 75, "Young's_modulus_in_GPa": 195}, "notes_on_the_results": {"notes": ["Elastic constants in GPa (atoms relaxed under strains of about 1%): C₁₁ = 245, C₁₂ = 117, C₄₄ = 83.7.", "A polycrystal, by Hill's mean: bulk modulus 160 GPa, shear modulus 75.2 GPa, Young's modulus 195 GPa, Poisson's ratio 0.30.", "Held at PBE0's lattice and not its own, and with its atoms relaxed, r²SCAN gives a bulk modulus of 157 GPa and a shear modulus of 74.5 GPa."]}, "run_times": {"this_calculation": ["r²SCAN relaxation in a fixed cell for the elastic constants, 3 runs (40 atoms, 32 k-points): from 29 s (3 steps) to 58 s (4 steps) on 16 vCPUs, summing to 2.0 min.", "PBE0 relaxation in a fixed cell for the elastic constants, 2 runs (40 atoms, 2×2×2 k-mesh, 2 steps): 49 to 50 s each on 16 vCPUs (AMD EPYC).", "r²SCAN single point for the elastic constants, 2 runs (40 atoms, 2×2×2 k-mesh): 21 to 22 s each on 4 vCPUs (AMD EPYC).", "r²SCAN single point for the elastic constants, 2 runs (40 atoms, 32 k-points): 12 to 20 s each on 16 vCPUs.", "Together these used 71 vCPU-minutes."]}}